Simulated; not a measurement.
{"formula": "Ta4InSiC2", "space_group": "P-6m2", "property": "plasma frequency and Fermi velocity", "method": {"name": "r²SCAN", "program": "The DFT code and BoltzTraP2 26.3.1", "known_error": "In our tests on 28 metals, its plasma frequencies missed the measured ones by 13% in the median and were mostly too high, most of all in the magnets Fe and FeSn, at 1.7 and 2.6 times the measured."}, "notes": ["BoltzTraP2 interpolated the bands from 340 irreducible k-points. The sums over the Fermi surface are at 300 K, without spin–orbit coupling. The plasma frequency is Drude's, unscreened. All electrons are taken to have one mean free path λ, which isn't calculated. Correlations that make electrons heavier are left out."], "values": {"plasma_frequency_eV": 3.78, "rms_fermi_velocity_1e5_m_per_s": 4.93, "resistivity_times_mean_free_path_1e-16_ohm_m2": 18.8, "lowest_plasma_frequency_eV": 2.3, "highest_plasma_frequency_eV": 4.33, "resistivity_times_mean_free_path_along_best_axis_1e-16_ohm_m2": 14.4, "resistivity_times_mean_free_path_along_worst_axis_1e-16_ohm_m2": 48.3}, "structure": {"cell": {"a": 3.18, "c": 13.352}, "sites": [["Ta", "2g", 0, 0, 0.3584], ["Ta", "2h", "1/3", "2/3", 0.1788], ["In", "1a", 0, 0, 0], ["Si", "1d", "1/3", "2/3", 0.5], ["C", "2i", "2/3", "1/3", 0.267]], "relaxed_in": "r²SCAN", "starting_structure": "a calculated one from the Open Quantum Materials Database"}, "ground_state": {"method": "r²SCAN", "program": "dft", "energy_above_hull_meV_per_atom": 98, "magnetic_order": "none"}, "notes_on_the_results": {"notes": ["The plasma frequency is 4.33 eV in the ab plane and 2.30 along c, with a root mean square of 3.78. On their own k-mesh, these sums have 0.33 states per eV and atom at the Fermi level.", "The resistivity times λ is 14.4 × 10⁻¹⁶ Ω m² in the ab plane and 48.3 along c, with a harmonic mean of 18.8."]}, "run_times": {"this_property": ["r²SCAN single point with band energies, 2 runs (8 atoms, 432 k-points): 19 s (bands at 81 k-points) and 26 s (bands at 144 k-points) on 4 vCPUs (Intel Xeon).", "r²SCAN single point with band energies, 3 runs (8 atoms, 432 k-points): from 17 s to 25 s (both of those: bands at 320 k-points) on 16 vCPUs (Intel Xeon), summing to 62 s.", "BoltzTraP2, band interpolation and Boltzmann transport, 3 runs (8 atoms, 5 bands): from 7 s (340 irreducible k-points) to 9 s (81 irreducible k-points) on 4 vCPUs (AMD EPYC), summing to 24 s.", "Together these used 21 vCPU-minutes."]}}